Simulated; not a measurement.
{"fragment": "HCO", "formula": "CHO", "face": "TiN(100)", "about": "Part of a network of reactions for the thermal atomic layer deposition of TiN on itself. The slab was cut from the crystal at rev-vdW-DF2's lattice (a = 4.230 Å), and is 6.4 Å thick, with its lowest 50% of atoms held and N and Ti outermost. In rev-vdW-DF2 it had the lowest surface energy of 6 endings with the film's own formula, of 6 low-index faces that aren't polar, each in its smallest cell. In rev-vdW-DF2's tests of this slab with Cl, CO and an adatom, a finer k-mesh than the energies' moved an energy of adsorption by up to 0.03 eV (1.4%), a wider cell (where the site was the same) by 0.010 eV (0.5%), and more held layers by 0.12 eV (6.2%), where the percentages are of those energies' mean size. Its low work function can bring the program's warning of density in the vacuum, but 7.5 Å more vacuum moved the energies of NH₃, NH₂ and Br by under 0.001 eV (0.1% of their binding). Vibrations are taken on a rigid slab, so by the reduced mass the stretch of a bond to one of its N, other than H's, can be a quarter or more too low.", "method": "Plane-wave PAW DFT. rev-vdW-DF2 made the structures and vibrations, from starts that learned potentials proposed, and r²SCAN+rVV10, optB88-vdW and RPBE are single points on those structures. optB88-vdW is close kin to rev-vdW-DF2, so their agreement shows little, and RPBE has no dispersion, so it binds large fragments too weakly. A star marks what is adsorbed. Each fragment is alone in its cell on a clean face, where a film that grows is crowded and rough. Energies are electronic, with no zero-point energy unless they say so. The slab is Ti48N48, with its lowest 48 atoms held, in a cell of 1.07 nm² by 22.5 Å, with a dipole correction. Its k-mesh is 2×2 shifted for structures and 3×3 for energies, which are extrapolated from a Gaussian smearing of 0.2 eV. Each energy had a search for lower electronic states. rev-vdW-DF2's also tested for a magnet, and the other methods have spin only where it found one. Free molecules and solids were relaxed in rev-vdW-DF2 too, in cells and meshes of their own, and each method has one cutoff for them and the slab. Atoms count as bonded within 1.22 times the sum of their covalent radii plus 0.1 Å, and hollows of different stacking aren't told apart. Wavenumbers are with the slab held still, so by the reduced mass the stretch of a bond to one of its atoms is too low, by up to about half where that atom is much the lighter.", "search": "The learned potential PET-MAD relaxed 40 starts, which were made by docking it at random sites. It then tried 16 changes to the lowest. Another learned potential relaxed 96 more starts. DFT relaxed 4 of the proposed structures.", "known_errors": ["Against 9 binding energies of H, O and small molecules on Ru, Rh and Ir, derived from measurements, the mean absolute error was 0.33 eV (29% of the mean size) in rev-vdW-DF2, 0.49 (43%) in r²SCAN+rVV10, 0.33 (29%) in optB88-vdW and 0.29 (25%) in RPBE. In rev-vdW-DF2, all of them were too strong. RPBE's error is mostly that of NH₃ and two alkanes, which it binds too weakly or not at all. In rev-vdW-DF2, 7 differences between them of over 0.2 eV (0.61 on average) were 25% off, and 100% had the right sign. So rev-vdW-DF2 missed our pass mark (0.2 eV and 25%, with differences under 50% off and 85% right in sign). Trends between faces are barely tested. No measured case had a halogen, a precursor or a large ligand, or was on Mo or a compound.", "A random 75 early fragments were searched again, about three times as hard and from another seed. In rev-vdW-DF2 that found a state over 0.1 eV lower (3% of a mean formation energy) in 6 of them, by at most 0.8 eV. The larger ones among them had had about 50 to 65 starts on PET-MAD, where later ones have 112."], "formation_energy_eV": {"reaction": "CH4(g) + H2O(g) → HCO* + 2.5 H2(g)", "rev-vdW-DF2": 1.78, "r²SCAN+rVV10": 1.97, "optB88-vdW": 1.73, "RPBE": 2.51, "range": "0.78 eV, 39% of their mean size (0.24 eV without RPBE)", "signs": "agree"}, "in_rev-vdW-DF2": {"bonded": "C to 1 N and 1 Ti; O to 1 Ti", "bonds_to_the_slab_Å": {"C1–N(s)": [1.38], "C1–Ti(s)": [2.54], "O3–Ti(s)": [2.06]}, "own_bonds_Å": {"C1–H2": 1.11, "C1–O3": 1.29}, "bader_charge_e": -0.1, "bader_charges_e": {"C1": 1.01, "H2": 0.03, "O3": -1.14}, "work_function_eV": {"clean": 3.17, "with_it": 3.48}, "d_band_centre_of_the_bonded_atoms_when_clean_eV": 0.79, "largest_move_of_a_slab_atom_Å": 0.21, "wavenumbers_cm-1": "92 263 273 489 689 867 1254 1355 2907", "poses_and_their_eV_above_it_on_the_structures_mesh": [["C to 1 N and 1 Ti; O to 1 Ti", 0.0], ["C to 1 Ti; O to 1 Ti", 0.0], ["C to 1 N and 2 Ti; O to 1 Ti", 0.01]], "structure_Å": "C1 0.00 0.00 1.47; H2 0.13 -0.78 2.25; O3 -0.22 1.22 1.85; Ti(s) -0.35 2.00 -0.05; N(s) 0.11 -0.33 0.14"}, "run_times": ["a search for a fragment's poses with the learned potential PET-MAD (99 atoms): 122 s on 16 vCPUs (Intel Xeon).", "relaxations with a learned potential, and not DFT (99 atoms): 11 s on one shared H100.", "rev-vdW-DF2 relaxation of a slab, 5 runs (96 to 99 atoms): 56 to 297 s each on 16 vCPUs (AMD EPYC, Intel Xeon).", "rev-vdW-DF2 single point on a slab, with a search for lower electronic states, 4 runs (96 to 99 atoms): 50 to 317 s each on 16 vCPUs (AMD EPYC, Intel Xeon).", "r²SCAN+rVV10 single point on a slab, with a search for lower electronic states, 2 runs (96 to 99 atoms): 131 to 365 s each on 16 vCPUs (AMD EPYC, Intel Xeon).", "optB88-vdW single point on a slab, with a search for lower electronic states, 2 runs (96 to 99 atoms): 62 to 105 s each on 16 vCPUs (AMD EPYC, Intel Xeon).", "RPBE single point on a slab, with a search for lower electronic states, 2 runs (96 to 99 atoms): 47 to 61 s each on 16 vCPUs (AMD EPYC, Intel Xeon).", "rev-vdW-DF2 force constants of an adsorbate by finite differences in the DFT code (99 atoms): 209 s on 16 vCPUs (AMD EPYC)."]}